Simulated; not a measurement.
{"material": "amorphous SiO₂/largely crystalline HfO₂ with an oxide layer of 50% Ga and 50% Sr", "family": "dipole layers between amorphous silica and largely crystalline hafnia", "design": {"dopant": "Sr", "codopant": "Ga", "share": 50}, "added_cations_1e14_per_cm2": {"Ga": 3.63, "Sr": 3.63}, "method": "Learned potentials made this structure. NEP89 quenched the two films, and PET-MAD relaxed them, and then, with every mass set to 25 u, melted the middle of the stack at 5000 K, held it at 3200 K for 4.5 ps, cooled it to 1400 K in 9 ps and then to 100 K, and relaxed it. r²SCAN at 500 eV (PAW, Γ point, dipole correction) then relaxed it for up to 12 steps, towards 0.12 eV/Å. Atoms tagged 0 stayed where the potentials put them, and those tagged 2 moved as one body. The undoped stacks' and crystalline oxides' values were calculated beforehand in the DFT code, with the same PAW files. A threshold shift is the vacuum step of a blank, which is the same stack with a layer of HfO₂, less this stack's.", "check_against_measurements": "This method missed its check: for six elements, differences between mean shifts were 0.32 V off, where 0.25 was allowed and predicting no change gives 0.44. That supports a large change's direction, and not its size. The other quantities are unchecked. No measured shift was compared for Ga. Measured with Sr alone, in other stacks: the most negative of five caps of unknown dose (Kirsch et al., Applied Physics Letters, 2008), whose shifts were 0.25 to 0.6 V in size (Sivasubramani et al., VLSI Symposium 2007).", "limits": "There is no silicon channel, gate metal or fixed charge, and the layer was put at the interface by hand. The potentials have no explicit long-range electrostatics. PET-MAD's energies favour large dipoles more than r²SCAN's do, so it probably exaggerates differences between layers. The slab's free faces can set its gap. The melt's height is fixed by an assumed volume for each oxide, which the added thickness mostly repeats.", "note": "This is one small glass. Its step scatters from glass to glass by 0.6 to 1.2 V, depending on the layer, so only the mean of many is a prediction. A state's shares are as the DFT code divides it among the atoms, and another division would give other shares.", "zero_of_the_shifts": "The blank only adds HfO₂ to HfO₂, which should shift nothing, yet its vacuum step lies 0.26 ± 0.05 V from that of the stack with no layer, for an unknown cause. So the zero of these shifts is unsure by about that much, and those from the blank were mostly more negative than the measured ones.", "threshold_shift_of_all_cells_V": {"mean": -0.615, "standard_error": 0.08, "cells": 128, "mean_from_the_stack_with_no_layer": -0.35}, "r2SCAN": {"vacuum_step_hafnia_less_silica_eV": 0.062, "slab_gap_eV": 3.82, "highest_filled_state_shares": {"O": 0.94, "Si": 0.0, "Hf": 0.05, "Ga": 0.0, "Sr": 0.0}, "lowest_empty_state_shares": {"O": 0.67, "Si": 0.16, "Hf": 0.04, "Ga": 0.07, "Sr": 0.06}, "threshold_shift_V": -1.49, "largest_force_left_eV_per_angstrom": 0.112, "dopants": {"Ga": {"effective_coordination_number": 3.94, "oxygen_bond_angstrom": 1.846, "share_of_its_oxygens_on_Si": 0.21, "share_of_its_oxygens_on_Hf": 0.64}, "Sr": {"effective_coordination_number": 4.69, "oxygen_bond_angstrom": 2.471, "share_of_its_oxygens_on_Si": 0.44, "share_of_its_oxygens_on_Hf": 0.5}}, "Si_O_Si_bridges": 45, "oxygens_on_one_Si": 6, "O_O_bonds": 0}, "structure_from_the_learned_potentials": {"cell_angstrom": [10.5, 10.5, 29.0], "elements": "O Si Si Si O O O Si O O O Si Si O Si O Si Si Si O Si O O Si O O O Si Si O O O O O Si O O Si O O Si O O O O Si O O Si O O O O Si O Si O O O Si Si O O Si O O O O O O O O O O O O O O O Hf O O O Hf O O O Hf O O Hf O Hf O O O O Hf O O O Hf O O Hf O O Hf Hf Hf O O O Hf O Hf O O O O O Hf Hf Hf Hf O O O Hf Hf O O Hf O O O Hf Hf Hf O Hf O O O O O O Ga O O Sr O O O Ga Ga Ga Sr Sr Sr O O", "tags": "001111000001101110010001101001100011101001111100110101001111100011011110122121111112121212212111211222211221211221212212121221111222122211212221111111111111111111", "positions_angstrom": [[3.377, 3.662, 5.986], [4.443, 4.417, 6.969], [7.229, 6.654, 9.117], [6.311, 2.478, 11.031], [8.479, 8.817, 14.438], [1.999, 6.894, 12.061], [4.053, 10.207, 8.434], [3.452, 9.07, 7.431], [10.32, 10.194, 5.799], [0.429, 7.787, 7.082], [9.6, 4.135, 7.297], [2.876, 10.334, 12.067], [5.067, 0.006, 9.707], [0.727, 4.237, 5.342], [6.718, 3.219, 13.801], [3.456, 10.022, 13.5], [1.022, 7.986, 11.442], [1.226, 7.245, 8.431], [0.24, 4.218, 8.416], [3.908, 5.667, 13.347], [5.361, 7.169, 6.914], [0.87, 9.965, 8.254], [9.397, 2.346, 5.308], [8.721, 8.337, 12.918], [0.801, 1.321, 10.022], [4.699, 8.564, 6.527], [7.915, 2.833, 10.875], [9.644, 3.925, 5.71], [10.428, 0.563, 8.929], [1.674, 9.465, 11.474], [9.06, 10.402, 9.565], [4.219, 6.012, 6.847], [7.773, 5.666, 7.941], [6.551, 6.678, 5.922], [1.415, 2.266, 11.171], [6.976, 5.806, 10.495], [10.066, 3.774, 9.757], [0.819, 9.331, 6.754], [7.993, 2.982, 14.827], [2.749, 7.837, 8.269], [1.814, 3.294, 6.188], [8.262, 7.85, 9.548], [6.296, 2.048, 12.657], [5.848, 1.443, 9.866], [6.779, 4.608, 12.959], [3.615, 6.517, 11.986], [6.019, 4.172, 6.577], [0.948, 5.666, 8.527], [7.981, 9.338, 10.141], [6.396, 9.573, 9.846], [9.992, 1.498, 7.676], [10.249, 8.02, 12.498], [1.41, 1.772, 5.778], [3.839, 4.127, 10.096], [2.364, 9.515, 6.303], [7.235, 5.285, 6.432], [4.563, 7.772, 11.877], [5.158, 3.59, 10.898], [0.636, 7.734, 9.891], [9.36, 3.554, 11.166], [7.591, 5.626, 11.996], [4.112, 3.984, 8.494], [5.928, 7.349, 8.442], [10.37, 1.303, 6.094], [7.751, 7.045, 12.716], [2.468, 3.322, 10.537], [1.483, 3.366, 7.786], [8.106, 9.397, 11.796], [4.152, 10.446, 11.04], [9.077, 4.961, 11.891], [3.672, 5.633, 10.591], [8.346, 4.826, 5.315], [10.442, 7.005, 18.119], [3.374, 5.397, 21.874], [10.373, 0.146, 21.871], [8.592, 1.618, 20.036], [6.872, 7.924, 21.684], [4.576, 5.409, 16.158], [2.984, 7.813, 15.261], [3.388, 8.188, 19.552], [6.73, 6.892, 17.973], [1.666, 1.509, 20.022], [8.669, 6.576, 16.294], [10.374, 3.923, 23.26], [3.412, 1.533, 18.016], [8.622, 2.629, 23.631], [3.272, 4.255, 18.002], [1.623, 1.259, 22.154], [1.48, 5.544, 16.357], [5.122, 7.881, 23.639], [3.374, 3.921, 23.257], [0.159, 1.717, 17.855], [5.125, 1.258, 22.154], [8.494, 4.093, 19.651], [1.629, 6.853, 20.095], [1.43, 9.352, 19.37], [3.372, 2.67, 21.67], [7.333, 8.018, 16.149], [5.173, 1.502, 19.953], [1.627, 5.069, 23.691], [3.373, 0.143, 21.868], [8.623, 6.515, 22.171], [1.622, 2.629, 23.624], [6.561, 1.801, 17.68], [1.532, 5.559, 18.442], [8.624, 10.326, 23.688], [10.374, 5.399, 21.878], [5.038, 5.561, 18.284], [10.372, 9.178, 23.266], [1.702, 0.436, 18.114], [6.762, 9.379, 17.554], [5.123, 2.628, 23.626], [10.366, 2.674, 21.673], [8.631, 5.657, 18.224], [5.124, 5.068, 23.689], [10.287, 8.237, 19.683], [10.364, 7.925, 21.685], [8.62, 7.882, 23.646], [5.858, 7.689, 14.954], [6.872, 2.672, 21.671], [1.543, 4.015, 19.781], [8.623, 1.262, 22.156], [6.93, 2.796, 19.548], [5.125, 6.51, 22.167], [6.875, 3.921, 23.259], [5.106, 6.803, 20.0], [5.56, 3.16, 14.942], [8.56, 6.755, 19.975], [6.91, 8.291, 19.519], [3.373, 9.177, 23.263], [6.875, 5.397, 21.876], [1.624, 10.324, 23.685], [10.266, 2.853, 19.515], [5.122, 10.324, 23.686], [1.62, 7.882, 23.638], [8.625, 5.07, 23.692], [5.186, 0.214, 18.048], [3.364, 2.864, 19.56], [6.873, 9.176, 23.265], [2.208, 3.081, 15.335], [1.623, 6.511, 22.168], [6.874, 0.144, 21.871], [3.371, 7.922, 21.682], [8.654, 9.274, 19.49], [3.49, 9.451, 17.912], [0.076, 2.817, 11.984], [1.549, 10.105, 16.251], [2.965, 4.482, 16.11], [3.318, 6.756, 18.188], [4.738, 0.078, 15.963], [0.567, 7.648, 15.666], [6.959, 4.391, 17.592], [2.276, 1.376, 12.214], [5.194, 4.045, 19.613], [3.285, 9.439, 15.958], [6.764, 3.052, 16.369], [4.332, 6.665, 14.826], [3.734, 1.718, 14.435], [10.448, 3.211, 15.847], [5.719, 9.288, 13.089], [10.239, 4.39, 17.979], [5.201, 9.357, 19.68]]}, "structure_after_r2SCAN": {"cell_angstrom": [10.5, 10.5, 29.0], "elements": "O Si Si Si O O O Si O O O Si Si O Si O Si Si Si O Si O O Si O O O Si Si O O O O O Si O O Si O O Si O O O O Si O O Si O O O O Si O Si O O O Si Si O O Si O O O O O O O O O O O O O O O Hf O O O Hf O O O Hf O O Hf O Hf O O O O Hf O O O Hf O O Hf O O Hf Hf Hf O O O Hf O Hf O O O O O Hf Hf Hf Hf O O O Hf Hf O O Hf O O O Hf Hf Hf O Hf O O O O O O Ga O O Sr O O O Ga Ga Ga Sr Sr Sr O O", "tags": "001111000001101110010001101001100011101001111100110101001111100011011110122121111112121212212111211222211221211221212212121221111222122211212221111111111111111111", "positions_angstrom": [[3.377, 3.662, 5.986], [4.443, 4.417, 6.969], [7.23, 6.66, 9.109], [6.288, 2.494, 10.91], [8.483, 8.849, 14.35], [2.001, 6.913, 11.963], [4.053, 10.207, 8.434], [3.452, 9.07, 7.431], [10.32, 10.194, 5.799], [0.429, 7.787, 7.082], [9.6, 4.135, 7.297], [2.859, 10.348, 11.994], [5.069, 0.038, 9.677], [0.727, 4.237, 5.342], [6.622, 3.165, 13.644], [3.4, 9.988, 13.424], [1.017, 8.01, 11.384], [1.226, 7.245, 8.431], [0.24, 4.218, 8.416], [3.944, 5.64, 13.124], [5.361, 7.169, 6.914], [0.87, 9.965, 8.254], [9.397, 2.346, 5.308], [8.713, 8.347, 12.846], [0.805, 1.353, 9.989], [4.699, 8.564, 6.527], [7.891, 2.858, 10.765], [9.644, 3.925, 5.71], [10.428, 0.563, 8.929], [1.673, 9.486, 11.357], [9.058, 10.411, 9.543], [4.219, 6.012, 6.847], [7.773, 5.666, 7.941], [6.551, 6.678, 5.922], [1.395, 2.292, 11.161], [6.976, 5.804, 10.465], [10.072, 3.798, 9.759], [0.819, 9.331, 6.754], [7.903, 2.919, 14.638], [2.749, 7.837, 8.269], [1.814, 3.294, 6.188], [8.256, 7.868, 9.507], [6.279, 1.99, 12.497], [5.832, 1.485, 9.722], [6.708, 4.588, 12.865], [3.624, 6.573, 11.841], [6.019, 4.172, 6.577], [0.948, 5.666, 8.527], [7.97, 9.352, 10.101], [6.396, 9.609, 9.809], [9.992, 1.498, 7.676], [10.253, 8.045, 12.446], [1.41, 1.772, 5.778], [3.807, 4.158, 10.077], [2.364, 9.515, 6.303], [7.235, 5.285, 6.432], [4.545, 7.852, 11.779], [5.126, 3.6, 10.85], [0.582, 7.746, 9.85], [9.332, 3.543, 11.14], [7.569, 5.615, 11.969], [4.112, 3.984, 8.494], [5.928, 7.349, 8.442], [10.37, 1.303, 6.094], [7.773, 7.038, 12.659], [2.431, 3.376, 10.543], [1.483, 3.366, 7.786], [8.094, 9.406, 11.742], [4.166, 10.524, 11.013], [9.05, 4.935, 11.887], [3.666, 5.699, 10.442], [8.346, 4.826, 5.315], [10.324, 6.981, 17.821], [3.27, 5.402, 21.562], [10.268, 0.151, 21.559], [8.501, 1.61, 19.714], [6.768, 7.93, 21.372], [4.526, 5.378, 15.899], [2.924, 7.74, 15.001], [3.28, 8.17, 19.249], [6.655, 6.843, 17.697], [1.59, 1.483, 19.678], [8.572, 6.468, 15.997], [10.27, 3.928, 22.948], [3.336, 1.526, 17.626], [8.518, 2.634, 23.319], [3.158, 4.227, 17.684], [1.519, 1.265, 21.842], [1.369, 5.573, 16.089], [5.018, 7.887, 23.327], [3.27, 3.927, 22.944], [0.096, 1.718, 17.509], [5.021, 1.264, 21.842], [8.415, 4.083, 19.378], [1.521, 6.856, 19.783], [1.312, 9.33, 18.993], [3.268, 2.676, 21.358], [7.281, 7.958, 15.949], [5.047, 1.486, 19.64], [1.523, 5.075, 23.378], [3.269, 0.149, 21.556], [8.519, 6.52, 21.859], [1.518, 2.634, 23.312], [6.489, 1.729, 17.435], [1.429, 5.542, 18.168], [8.519, 10.331, 23.376], [10.27, 5.404, 21.566], [4.942, 5.533, 18.014], [10.268, 9.184, 22.954], [1.623, 0.431, 17.775], [6.684, 9.33, 17.325], [5.019, 2.633, 23.314], [10.262, 2.68, 21.361], [8.549, 5.624, 17.957], [5.02, 5.074, 23.377], [10.182, 8.229, 19.378], [10.26, 7.931, 21.373], [8.516, 7.888, 23.334], [5.835, 7.671, 14.724], [6.768, 2.678, 21.359], [1.454, 3.998, 19.492], [8.518, 1.267, 21.844], [6.845, 2.794, 19.262], [5.021, 6.516, 21.855], [6.77, 3.926, 22.947], [5.009, 6.79, 19.692], [5.449, 3.07, 14.752], [8.467, 6.75, 19.682], [6.818, 8.266, 19.246], [3.269, 9.183, 22.951], [6.771, 5.403, 21.564], [1.52, 10.33, 23.373], [10.18, 2.824, 19.201], [5.018, 10.329, 23.374], [1.516, 7.888, 23.326], [8.521, 5.076, 23.38], [5.113, 0.162, 17.794], [3.27, 2.83, 19.235], [6.769, 9.182, 22.953], [2.054, 3.265, 14.883], [1.519, 6.517, 21.856], [6.77, 0.149, 21.559], [3.267, 7.927, 21.37], [8.556, 9.261, 19.194], [3.404, 9.43, 17.611], [0.03, 2.788, 11.965], [1.565, 10.176, 15.863], [2.859, 4.549, 15.803], [3.222, 6.731, 17.898], [4.779, -0.055, 15.687], [0.494, 7.652, 15.417], [6.866, 4.329, 17.368], [2.251, 1.376, 12.174], [5.075, 4.023, 19.324], [3.257, 9.379, 15.644], [6.677, 2.99, 16.161], [4.323, 6.649, 14.597], [3.538, 1.656, 14.499], [10.344, 3.288, 15.535], [5.704, 9.418, 13.056], [10.154, 4.363, 17.697], [5.092, 9.333, 19.409]]}, "run_times": ["melt and quench of 2 cells with the learned potential PET-MAD, 64 runs (162 atoms): 2,303 to 5,479 s each on 4 vCPUs (AMD EPYC, Intel Xeon).", "r²SCAN relaxation, 128 runs (162 atoms): 106 to 926 s each on 16 vCPUs (AMD EPYC, Intel Xeon).", "HSE06 single point, 4 runs (162 atoms): 407 to 569 s each on 16 vCPUs (AMD EPYC)."]}